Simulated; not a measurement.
{"formula": "AsPO5", "space_group": "C2/c", "property": "Seebeck coefficient against doping and temperature", "of": {"carriers": "holes"}, "method": {"name": "Boltzmann equation at a constant relaxation time, on HSE06's bands with spin–orbit coupling, as our own script fitted them to its levels and r²SCAN's", "program": "The DFT code and BoltzTraP2 26.3.1", "known_error": "In our only tests with gaps over 1 eV in r²SCAN, on three oxides and TiCoSb, whose gaps reach 2.2 eV, it fell short of all 14 measured coefficients, typically by a third."}, "notes": ["BoltzTraP2 interpolated the bands from 145 k-points that symmetry leaves distinct, and misses further points near the edges by about 1 meV.", "Each mass is that of one parabolic band with as many holes and the same conductivity or Seebeck coefficient.", "The values without an axis are for grains of all orientations side by side. In so low a symmetry the axes are the conductivity's principal ones, which are found anew at each doping and temperature.", "While one sign of carrier conducts, the coefficient depends on how the relaxation time changes with energy, and not on its length. The second set of values has scattering in proportion to the density of states, which in doped crystals missed measurements by more, nearly always falling short, and sometimes had the wrong sign.", "Doping only moves the Fermi level in the static crystal's bands, which is crude at 10²¹ per cm³. Phonon drag and polarons are left out, and whether the crystal can be so doped or so heated isn't calculated.", "The remaining notes are on the crystal's structure and ground state.", "The gap in r²SCAN is typically 20 to 30% too narrow, by our tests."], "caution": "Some of these results are doubtful; see the notes after them.", "values": {"net_doping_per_cm3": [1e+18, 1e+19, 1e+20, 1e+21], "seebeck_coefficient_microvolt_per_K": {"300 K": [682, 485, 294, 146], "600 K": [805, 607, 410, 223], "900 K": [855, 657, 459, 264]}, "seebeck_coefficient_with_scattering_by_density_of_states_microvolt_per_K": {"300 K": [592, 394, 201, 39], "600 K": [710, 512, 316, 136], "900 K": [780, 582, 384, 195]}, "seebeck_coefficient_by_axis_microvolt_per_K": {"best conducting": {"300 K": [674, 477, 286, 141], "600 K": [808, 610, 414, 231], "900 K": [862, 663, 465, 271]}, "second": {"300 K": [712, 515, 325, 174], "600 K": [815, 616, 418, 223], "900 K": [850, 652, 454, 257]}, "third": {"300 K": [670, 472, 280, 122], "600 K": [781, 583, 386, 199], "900 K": [842, 644, 446, 254]}}, "conductivity_over_relaxation_time_1e18_per_ohm_m_s": {"300 K": [0.0085, 0.085, 0.83, 6.8], "600 K": [0.0057, 0.057, 0.56, 5.1], "900 K": [0.0044, 0.044, 0.44, 4.2]}, "conductivity_over_relaxation_time_by_axis_1e18_per_ohm_m_s": {"best conducting": {"300 K": [0.014, 0.14, 1.4, 11], "600 K": [0.0092, 0.092, 0.91, 8.4], "900 K": [0.0073, 0.073, 0.73, 7.0]}, "second": {"300 K": [0.0059, 0.059, 0.59, 5.6], "600 K": [0.0049, 0.048, 0.48, 4.5], "900 K": [0.0038, 0.038, 0.37, 3.5]}, "third": {"300 K": [0.0053, 0.053, 0.51, 3.9], "600 K": [0.003, 0.03, 0.29, 2.5], "900 K": [0.0021, 0.021, 0.21, 1.9]}}, "fermi_level_below_the_valence_band_top_eV": {"300 K": [-0.14, -0.08, -0.01, 0.07], "600 K": [-0.35, -0.23, -0.11, 0.02], "900 K": [-0.59, -0.41, -0.23, -0.05]}, "conductivity_mass_in_electron_masses": {"300 K": [3.3, 3.3, 3.4, 4.2], "600 K": [5.0, 5.0, 5.0, 5.5], "900 K": [6.4, 6.4, 6.5, 6.8]}, "seebeck_mass_in_electron_masses": {"300 K": [4.3, 4.3, 4.5, 5.9], "600 K": [5.6, 5.6, 5.6, 5.8], "900 K": [5.5, 5.5, 5.5, 5.5]}, "highest_power_factor_over_relaxation_time_1e10_W_per_m_K2_s": {"300 K": 15, "600 K": 26, "900 K": 29}, "doping_at_that_power_factor_per_cm3": {"300 K": 1e+21, "600 K": 1e+21, "900 K": 1e+21}, "seebeck_coefficient_at_that_power_factor_microvolt_per_K": {"300 K": 146, "600 K": 223, "900 K": 264}, "gap_of_these_bands_eV": 4.8}, "structure": {"cell": {"a": 6.379, "b": 7.843, "c": 6.536, "beta": 114.58}, "sites": [["As", "4a", 0, 0, 0], ["P", "4e", 0, 0.3256, 0.25], ["O", "4e", 0, 0.9145, 0.25], ["O", "8f", 0.1001, 0.2118, 0.1201], ["O", "8f", 0.1912, 0.439, 0.4137]], "relaxed_in": "r²SCAN", "starting_structure": "a calculated one from the Alexandria database"}, "ground_state": {"method": "r²SCAN", "program": "dft", "energy_above_hull_meV_per_atom": 14, "magnetic_order": "none"}, "notes_on_the_results": {"notes": ["The bands are r²SCAN's, corrected by a fit to HSE06's own levels at 58 k-points. Near the edges the fit misses a point that is left out of it by about 7 meV, on average.", "The bands have a gap of 4.80 eV, against a gap of 3.56 eV in r²SCAN with spin–orbit coupling.", "Within 0.3 eV of their top, the valence bands have maxima at Γ (one valley), at a point near k = (0.5, 0, 0.25) (2 valleys, 0.19 eV lower) and at a point near k = (0.33, 0, −0.37) (2 valleys, 0.20 eV lower). Here k is in the reciprocal axes of the conventional cell. Valleys with a barrier of under 15 meV between them count as one.", "The highest power factor is sought among the dopings of 10¹⁷ to 10²¹ per cm³ that give the coefficient the carriers' own sign, and leave the Fermi level within 0.5 eV of the gap. At 300, 600 and 900 K it is still rising at one of those limits.", "The remaining notes are on the crystal's structure and ground state.", "The crystal lies 14 meV per atom above another structure of this formula, a measured one (COD 9012344) in space group P2_12_12_1."]}, "run_times": {"this_property": ["r²SCAN+SOC single point with band energies, 3 runs (14 atoms, 84 k-points): from 15 s (bands at 86 k-points) to 22 s (bands at 12 k-points) on 16 vCPUs (Intel Xeon), summing to 54 s.", "Gaussian-process model of a hybrid's correction to the bands, 4 runs: 2 s each on 4 vCPUs (Intel Xeon), summing to 8 s.", "HSE06+SOC single point with band energies, 3 runs (14 atoms, 30 k-points, light settings): from 49 s (bands at 18 k-points) to 78 s (bands at 14 k-points) on 16 vCPUs, summing to 3.2 min.", "BoltzTraP2, band interpolation and Boltzmann transport (14 atoms, 10 bands, 145 irreducible k-points): 5 s on 4 vCPUs (Intel Xeon).", "BoltzTraP2, band interpolation and search for valleys (14 atoms, 10 bands, 145 irreducible k-points): 2 s on 4 vCPUs (Intel Xeon).", "Together these used 66 vCPU-minutes."]}}